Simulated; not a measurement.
{"formula": "KLa2Cl7", "space_group": "Cmmm", "property": "point defect", "of": {"defect": "Cl vacancy", "site_is_one_of": [["Cl", "2c", 0.5, 0, 0.5], ["Cl", "4i", 0, 0.2676, 0], ["Cl", "8q", 0.1896, 0.1338, 0.5]]}, "method": {"name": "r²SCAN+rVV10 supercell at one k-point, searched from several starting structures in PBEsol, corrected for its size, and set against HSE06's band edges", "program": "VASP 6.6.1, with our DFT code for the band edges and the permittivity, and pydefect 0.10.1 for the correction", "known_error": "Seven anion vacancies' levels were 0.6 eV from measured ones on average; formation energies were 0.5 eV off for Schottky and Frenkel pairs, nearly all in halides, and a like calculation of neutral oxygen vacancies was 0.8 eV off."}, "notes": ["The remaining notes are on the crystal's structure and ground state.", "The gap of a halide in r²SCAN+rVV10 is typically 25 to 35% too narrow, by our tests."], "caution": "Some of these results are doubtful; see the notes after them.", "values": {"stable_charges": null, "transition_levels": null, "formation_energy_with_fermi_level_at_valence_band_top_eV": null, "formation_energy_with_fermi_level_in_mid_gap_eV": null}, "structure": {"cell": {"a": 8.832, "b": 13.933, "c": 5.49}, "sites": [["K", "2a", 0, 0, 0], ["La", "4j", 0, 0.3001, 0.5], ["Cl", "2c", 0.5, 0, 0.5], ["Cl", "4i", 0, 0.2676, 0], ["Cl", "8q", 0.1896, 0.1338, 0.5]], "relaxed_in": "r²SCAN+rVV10", "starting_structure": "a calculated one from the Alexandria database"}, "ground_state": {"method": "r²SCAN+rVV10", "program": "our DFT code", "energy_above_hull_meV_per_atom": 120, "magnetic_order": "none"}, "notes_on_the_results": {"notes": ["By its imaginary polar vibration the perfect crystal would distort at 0 K, and these numbers are for the undistorted form.", "Charges from +1 to −1 were calculated, in a supercell of 50 atoms whose images lie 10.4 Å apart. There, at one mean-value k-point, away from Γ, VASP relaxed seven defect structures with PBEsol, and then, with r²SCAN+rVV10, the best at each charge that the defect held. A relaxation stops, often at its first step in the second functional, once it is predicted to gain under 4 meV more in the first or 8 meV in the second, and that gain is counted. One that runs out of steps may have up to 50 meV left. The size correction (after Kumagai and Oba) uses a static permittivity taken as 18 to 40 by axis. In our DFT code's perturbation theory with r²SCAN a polar vibration is imaginary, at 56i cm⁻¹, so the crystal has no static permittivity of its own, and that vibration is taken as real and very soft.", "The band edges are HSE06's, by our DFT code, 5.5 eV apart. Aligned by the mean electrostatic potential, HSE06's valence-band top lies 0.53 eV below r²SCAN+rVV10's, and its conduction-band bottom 0.47 eV above r²SCAN+rVV10's, whose gap is 4.49 eV with the supercell's settings. Unless it is said below, a deep level stays put while those edges move, so its depth changes by that edge's shift.", "The defect's levels aren't settled, since at a charge of +1, 0 and −1 the whole cell rearranged. Started from the same rearrangement, the perfect supercell falls by 0.69 eV in PBEsol, so at the search's rough settings the crystal itself isn't stable.", "These further numbers aren't settled. States at a charge of +1, 0 and −1 aren't counted, since the whole cell rearranged. If they are counted, then by r²SCAN+rVV10's own states, at +1, 0 and −1, (+1/0) lies 1.35 eV below the conduction-band bottom, and the uncounted state at a charge of −1 misses being stable by 0.77 eV. A carrier in a wide orbital is counted from its band edge there, and moves with it from r²SCAN to HSE06. The energy of so spread an electron depends on the cell. At its one k-point, the perfect crystal's lowest empty level lies 0.00 eV above the conduction-band bottom. A rearranged cell's energy may include the 0.69 eV that the perfect supercell gains too. The formation energy in mid-gap is then −1.70 eV, under the conditions of growth that favour the defect most.", "The remaining notes are on the crystal's structure and ground state.", "Another structure of this formula, one built by analogy with a form of KSm₂Cl₇, in space group P2_1/c, lies 74 meV per atom below the crystal."]}, "run_times": {"this_property": ["Our DFT code, r²SCAN single point, 2 runs (10 atoms): 12 s (32 k-points) and 16 s (120 k-points) on 4 vCPUs (Intel Xeon).", "Our DFT code, r²SCAN single point with band energies, 3 runs (10 atoms): from 13 s (32 k-points, bands at 23 k-points) to 24 s (32 k-points, bands at 58 k-points) on 4 vCPUs (Intel Xeon), summing to 54 s.", "Our DFT code, HSE06 single point (10 atoms, 36 k-points): 38 s on 16 vCPUs (AMD EPYC).", "Our DFT code, HSE06 single point with band energies (10 atoms, 36 k-points, bands at 1 k-point): 93 s on 16 vCPUs (Intel Xeon).", "Our DFT code, r²SCAN DFPT Γ-point phonons, permittivity and Born charges with their ground state (10 atoms, 32 k-points, further k-points of its own for the field's response): 49 s on 16 vCPUs (Intel Xeon).", "pydefect, finite-size charge corrections, 7 runs: 2 s each on 4 vCPUs, summing to 14 s.", "Its runs, timed or not, include those on the perfect crystal, and any on an element, but not those behind its hull of competing phases."]}}